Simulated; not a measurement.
{"formula": "Ba2Ag2NiO2Se2", "space_group": "I4/mmm", "property": "altermagnetism and spin splitting", "method": {"name": "r²SCAN", "program": "dft", "known_error": "Its classing of a given order agreed with a second analysis for all 137 antiferromagnets in our tests, so it is as sure as the calculated order and structure."}, "notes": ["In the calculated order, spins are opposed in all of the Ni–Ni pairs at 4.22 Å and in none at 5.97 Å. The real crystal's pattern can be another.", "The remaining notes are on the crystal's structure and ground state.", "r²SCAN can choose the wrong magnetic order, or give one to a crystal that really has none."], "caution": "The crystal's structure or ground state is in some doubt; see the notes after the results.", "structure": {"cell": {"a": 4.218, "c": 20.013}, "sites": [["Ag", "4d", 0, 0.5, 0.25], ["Ba", "4e", 0, 0, 0.4143], ["Ni", "2a", 0, 0, 0], ["O", "4c", 0, 0.5, 0], ["Se", "4e", 0, 0, 0.161]], "relaxed_in": "r²SCAN", "starting_structure": "a calculated one from the Open Quantum Materials Database"}, "values": {"is_altermagnet": false, "largest_spin_moment_within_a_sphere_μB": 1.54}, "ground_state": {"method": "r²SCAN", "program": "dft", "energy_above_hull_meV_per_atom": 62, "magnetic_order": "antiferromagnetic"}, "notes_on_the_results": {"notes": ["It isn't an altermagnet, since a translation takes one spin's atoms to the other's, which makes the two spins' bands the same at every k-point. None of the orders that were searched is one.", "The remaining notes are on the crystal's structure and ground state.", "Without a U, the gap in r²SCAN of a compound with moments on an open d shell can be several times too narrow."]}}